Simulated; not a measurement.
{"material": "amorphous SiO₂/largely crystalline HfO₂ with an oxide layer of 75% Rb and 25% U", "family": "dipole layers between amorphous silica and largely crystalline hafnia", "design": {"dopant": "Rb", "codopant": "U", "share": 25}, "added_cations_1e14_per_cm2": {"Rb": 5.44, "U": 1.81}, "method": "Learned potentials made this structure. NEP89 quenched the two films, and PET-MAD relaxed them, and then, with every mass set to 25 u, melted the middle of the stack at 5000 K, held it at 3200 K for 4.5 ps, cooled it to 1400 K in 9 ps and then to 100 K, and relaxed it. r²SCAN at 500 eV (PAW, Γ point, dipole correction) then relaxed it for up to 12 steps, towards 0.12 eV/Å. Atoms tagged 0 stayed where the potentials put them, and those tagged 2 moved as one body. The undoped stacks' and crystalline oxides' values were calculated beforehand in the DFT code, with the same PAW files. A threshold shift is the vacuum step of a blank, which is the same stack with a layer of HfO₂, less this stack's.", "check_against_measurements": "This method missed its check: for six elements, differences between mean shifts were 0.32 V off, where 0.25 was allowed and predicting no change gives 0.44. That supports a large change's direction, and not its size. The other quantities are unchecked. No measured shift was compared for Rb. No measured shift was compared for U.", "limits": "There is no silicon channel, gate metal or fixed charge, and the layer was put at the interface by hand. The potentials have no explicit long-range electrostatics. PET-MAD's energies favour large dipoles more than r²SCAN's do, so it probably exaggerates differences between layers. The slab's free faces can set its gap. The melt's height is fixed by an assumed volume for each oxide, which the added thickness mostly repeats.", "note": "This is one small glass. Its step scatters from glass to glass by 0.6 to 1.2 V, depending on the layer, so only the mean of many is a prediction. A state's shares are as the DFT code divides it among the atoms, and another division would give other shares.", "zero_of_the_shifts": "The blank only adds HfO₂ to HfO₂, which should shift nothing, yet its vacuum step lies 0.26 ± 0.05 V from that of the stack with no layer, for an unknown cause. So the zero of these shifts is unsure by about that much, and those from the blank were mostly more negative than the measured ones.", "threshold_shift_of_all_cells_V": {"mean": -1.321, "standard_error": 0.109, "cells": 113, "mean_from_the_stack_with_no_layer": -1.048}, "r2SCAN": {"vacuum_step_hafnia_less_silica_eV": 0.251, "slab_gap_eV": 1.08, "highest_filled_state_shares": {"Si": 0.05, "O": 0.92, "Hf": 0.01, "Rb": 0.02, "U": 0.0}, "lowest_empty_state_shares": {"Si": 0.0, "O": 0.11, "Hf": 0.0, "Rb": 0.0, "U": 0.88}, "threshold_shift_V": -2.184, "largest_force_left_eV_per_angstrom": 0.148, "dopants": {"Rb": {"effective_coordination_number": 5.41, "oxygen_bond_angstrom": 2.846, "share_of_its_oxygens_on_Si": 0.69, "share_of_its_oxygens_on_Hf": 0.34}, "U": {"effective_coordination_number": 3.92, "oxygen_bond_angstrom": 1.995, "share_of_its_oxygens_on_Si": 0.5, "share_of_its_oxygens_on_Hf": 0.4}}, "Si_O_Si_bridges": 43, "oxygens_on_one_Si": 10, "O_O_bonds": 0}, "structure_from_the_learned_potentials": {"cell_angstrom": [10.5, 10.5, 30.0], "elements": "Si O O O O Si Si O O O Si O Si O O Si Si O Si Si O O O O O O O Si O O Si O O O O O O O Si O Si Si O O Si O Si O O O O Si O O O O Si O O O Si O O Si O O Si O O Si Si Si O Hf Hf O O O O O O O O Hf O Hf O O O O O Hf O Hf O Hf O O O O O Hf Hf O O Hf Hf O O O O O Hf Hf O O O O Hf Hf O O O O Hf Hf O O O O Hf Hf O O Hf Hf O Hf Hf O O O Hf O O Rb Rb O O Rb U Rb Rb O O U O O Rb O O", "tags": "00000101101101110010101010110010110000110110010101101101111000011010010022122212111111222121212112212111221211122211112212211211122222211221221111111111111111111", "positions_angstrom": [[2.89, 8.423, 5.959], [7.888, 6.806, 6.307], [8.286, 2.009, 7.285], [9.665, 8.575, 5.811], [4.387, 8.602, 5.383], [0.253, 2.876, 14.404], [6.776, 9.222, 8.84], [4.278, 3.642, 9.664], [1.021, 5.81, 12.22], [8.072, 8.752, 7.976], [1.98, 0.96, 15.881], [8.778, 3.975, 10.721], [1.938, 3.24, 7.026], [7.161, 0.043, 9.648], [3.664, 3.471, 18.865], [8.511, 5.472, 10.15], [1.843, 8.073, 8.5], [3.144, 2.26, 6.546], [10.242, 6.793, 12.479], [1.388, 6.0, 6.501], [5.962, 2.025, 10.768], [4.971, 0.527, 5.794], [9.274, 6.489, 11.15], [1.742, 9.541, 5.602], [8.389, 1.452, 11.443], [8.966, 5.626, 8.495], [6.904, 5.771, 10.36], [9.326, 2.734, 11.632], [0.643, 9.047, 7.959], [0.4, 2.81, 6.722], [0.813, 1.227, 10.09], [2.182, 4.626, 6.263], [2.82, 9.174, 12.209], [10.096, 3.459, 15.687], [7.006, 9.18, 5.548], [5.868, 2.868, 6.238], [1.496, 6.551, 8.032], [10.315, 5.756, 6.203], [1.478, 8.983, 11.348], [6.239, 8.115, 9.858], [8.16, 8.385, 6.382], [6.962, 0.734, 11.14], [9.6, 2.962, 13.199], [10.125, 0.452, 6.331], [8.85, 5.644, 6.872], [2.433, 1.579, 10.032], [0.329, 9.528, 6.421], [1.996, 8.11, 10.057], [4.987, 1.571, 8.297], [0.29, 2.391, 11.045], [0.296, 8.285, 12.153], [9.874, 1.693, 7.303], [0.762, 10.287, 10.737], [6.339, 10.381, 12.272], [2.157, 7.042, 5.523], [4.359, 6.758, 11.036], [5.984, 6.981, 11.012], [2.487, 3.898, 11.369], [1.82, 2.134, 16.967], [5.635, 9.435, 7.713], [4.702, 1.822, 6.705], [6.578, 3.609, 8.599], [3.113, 8.473, 7.576], [2.099, 4.734, 12.704], [2.03, 7.662, 14.493], [1.97, 3.516, 8.611], [2.758, 3.185, 9.982], [10.328, 1.296, 8.788], [8.047, 4.34, 6.408], [5.517, 2.656, 9.39], [7.188, 3.207, 7.13], [5.518, 9.542, 6.1], [3.543, 2.156, 22.789], [0.042, 0.686, 24.182], [1.694, 7.768, 19.188], [7.038, 2.155, 22.793], [5.288, 4.643, 24.559], [5.293, 7.084, 24.61], [8.47, 0.65, 20.276], [5.294, 9.892, 24.555], [0.278, 6.594, 19.946], [9.299, 7.56, 17.111], [7.066, 8.387, 19.095], [3.402, 10.268, 20.536], [1.789, 0.94, 20.739], [10.388, 4.674, 20.356], [0.039, 4.683, 22.602], [0.037, 7.407, 22.796], [0.048, 9.934, 22.598], [0.095, 1.171, 18.918], [1.795, 9.89, 24.553], [5.081, 7.607, 19.142], [3.54, 4.684, 22.603], [3.709, 4.696, 20.427], [0.04, 2.158, 22.796], [10.377, 10.434, 20.413], [1.871, 8.806, 20.966], [3.541, 7.404, 22.799], [8.788, 4.643, 24.557], [8.814, 8.688, 20.969], [7.045, 7.403, 22.79], [4.114, 10.059, 17.148], [7.088, 4.392, 20.295], [8.483, 5.67, 19.544], [1.795, 1.831, 24.605], [3.543, 0.685, 24.18], [5.199, 2.049, 18.977], [8.787, 7.087, 24.617], [6.793, 3.242, 18.732], [5.605, 5.781, 19.895], [0.486, 3.912, 18.711], [3.547, 9.929, 22.598], [7.041, 5.937, 24.186], [8.789, 3.273, 23.084], [5.155, 8.666, 20.916], [5.051, 8.269, 17.256], [3.212, 6.421, 19.506], [0.038, 9.006, 18.978], [7.04, 0.688, 24.184], [8.79, 8.523, 23.081], [3.586, 0.793, 15.567], [1.788, 4.639, 24.558], [8.795, 9.896, 24.55], [5.278, 3.414, 20.958], [8.984, 7.585, 19.085], [1.79, 8.52, 23.081], [9.99, 9.448, 14.997], [5.378, 0.686, 20.454], [3.404, 0.899, 18.721], [5.288, 1.836, 24.612], [5.29, 3.275, 23.084], [5.294, 8.521, 23.083], [1.784, 7.082, 24.611], [7.041, 9.933, 22.601], [0.036, 5.935, 24.187], [7.049, 9.887, 20.533], [1.835, 3.797, 20.893], [1.791, 3.273, 23.082], [3.538, 5.935, 24.189], [3.408, 8.973, 18.926], [8.789, 1.836, 24.611], [7.042, 4.681, 22.602], [1.674, 2.285, 18.958], [5.696, 0.702, 17.575], [1.53, 7.196, 17.179], [3.944, 1.154, 12.896], [2.468, 4.735, 16.374], [1.791, 9.946, 16.532], [9.702, 6.759, 13.976], [4.794, 6.015, 8.148], [3.936, 7.518, 13.108], [7.382, 8.996, 14.344], [8.249, 5.255, 15.937], [3.409, 5.469, 13.335], [8.823, 3.518, 20.991], [0.497, 8.137, 15.752], [1.557, 3.737, 13.833], [6.169, 7.314, 12.571], [8.655, 1.612, 17.223], [4.598, 8.52, 14.478], [1.012, 1.388, 14.61]]}, "structure_after_r2SCAN": {"cell_angstrom": [10.5, 10.5, 30.0], "elements": "Si O O O O Si Si O O O Si O Si O O Si Si O Si Si O O O O O O O Si O O Si O O O O O O O Si O Si Si O O Si O Si O O O O Si O O O O Si O O O Si O O Si O O Si O O Si Si Si O Hf Hf O O O O O O O O Hf O Hf O O O O O Hf O Hf O Hf O O O O O Hf Hf O O Hf Hf O O O O O Hf Hf O O O O Hf Hf O O O O Hf Hf O O O O Hf Hf O O Hf Hf O Hf Hf O O O Hf O O Rb Rb O O Rb U Rb Rb O O U O O Rb O O", "tags": "00000101101101110010101010110010110000110110010101101101111000011010010022122212111111222121212112212111221211122211112212211211122222211221221111111111111111111", "positions_angstrom": [[2.89, 8.423, 5.959], [7.888, 6.806, 6.307], [8.286, 2.009, 7.285], [9.665, 8.575, 5.811], [4.387, 8.602, 5.383], [0.221, 2.796, 14.267], [6.776, 9.222, 8.84], [4.28, 3.622, 9.63], [1.141, 5.741, 12.069], [8.072, 8.752, 7.976], [1.929, 0.733, 15.508], [8.774, 3.95, 10.606], [1.938, 3.24, 7.026], [7.154, 0.068, 9.601], [3.655, 2.984, 18.42], [8.518, 5.476, 10.129], [1.843, 8.073, 8.5], [3.144, 2.26, 6.546], [10.382, 6.73, 12.375], [1.388, 6.0, 6.501], [6.012, 2.047, 10.757], [4.971, 0.527, 5.794], [9.344, 6.445, 11.121], [1.742, 9.541, 5.602], [8.457, 1.43, 11.339], [8.966, 5.626, 8.495], [6.934, 5.804, 10.42], [9.346, 2.74, 11.527], [0.643, 9.047, 7.959], [0.4, 2.81, 6.722], [0.825, 1.205, 10.07], [2.182, 4.626, 6.263], [2.883, 9.199, 12.157], [10.05, 3.333, 15.555], [7.006, 9.18, 5.548], [5.868, 2.868, 6.238], [1.496, 6.551, 8.032], [10.315, 5.756, 6.203], [1.532, 9.003, 11.338], [6.271, 8.133, 9.889], [8.16, 8.385, 6.382], [7.009, 0.743, 11.097], [9.554, 3.042, 13.083], [10.125, 0.452, 6.331], [8.85, 5.644, 6.872], [2.447, 1.52, 9.944], [0.329, 9.528, 6.421], [2.008, 8.115, 10.046], [4.987, 1.571, 8.297], [0.335, 2.407, 10.999], [0.372, 8.25, 12.132], [9.874, 1.693, 7.303], [0.754, 10.281, 10.746], [6.404, 10.408, 12.248], [2.157, 7.042, 5.523], [4.365, 6.741, 10.997], [5.961, 7.002, 11.04], [2.561, 3.75, 11.38], [1.76, 1.848, 16.627], [5.635, 9.435, 7.713], [4.702, 1.822, 6.705], [6.578, 3.609, 8.599], [3.113, 8.473, 7.576], [2.172, 4.656, 12.663], [2.225, 7.453, 14.14], [1.97, 3.516, 8.611], [2.774, 3.127, 9.95], [10.328, 1.296, 8.788], [8.047, 4.34, 6.408], [5.53, 2.652, 9.383], [7.188, 3.207, 7.13], [5.518, 9.542, 6.1], [3.525, 1.663, 22.327], [0.024, 0.192, 23.72], [1.697, 7.257, 18.788], [7.02, 1.662, 22.331], [5.269, 4.15, 24.097], [5.275, 6.591, 24.148], [8.499, 0.118, 19.783], [5.276, 9.399, 24.093], [0.258, 6.092, 19.485], [9.148, 7.053, 16.692], [7.035, 7.882, 18.676], [3.416, 9.781, 20.053], [1.795, 0.435, 20.344], [10.321, 4.182, 19.945], [0.021, 4.19, 22.14], [0.019, 6.914, 22.334], [0.03, 9.441, 22.136], [0.19, 0.559, 18.432], [1.777, 9.396, 24.091], [5.058, 7.1, 18.694], [3.522, 4.191, 22.141], [3.713, 4.193, 19.984], [0.022, 1.665, 22.334], [10.406, 9.883, 19.937], [1.818, 8.331, 20.482], [3.523, 6.911, 22.337], [8.77, 4.15, 24.095], [8.836, 8.18, 20.493], [7.027, 6.909, 22.328], [4.07, 9.51, 16.549], [7.038, 3.86, 19.848], [8.44, 5.175, 19.172], [1.777, 1.338, 24.143], [3.525, 0.192, 23.718], [5.156, 1.517, 18.428], [8.768, 6.594, 24.155], [6.716, 2.76, 18.246], [5.567, 5.275, 19.463], [0.352, 3.332, 18.352], [3.529, 9.436, 22.136], [7.023, 5.444, 23.724], [8.771, 2.78, 22.622], [5.112, 8.197, 20.452], [5.013, 7.641, 16.805], [3.18, 5.898, 19.011], [0.028, 8.461, 18.4], [7.022, 0.194, 23.722], [8.772, 8.03, 22.619], [3.515, 0.586, 15.208], [1.77, 4.146, 24.096], [8.776, 9.403, 24.088], [5.253, 2.899, 20.503], [8.938, 7.056, 18.704], [1.772, 8.027, 22.619], [9.777, 9.328, 15.043], [5.398, 0.19, 19.922], [3.361, 0.418, 18.263], [5.27, 1.343, 24.15], [5.272, 2.782, 22.622], [5.276, 8.028, 22.621], [1.766, 6.588, 24.149], [7.023, 9.44, 22.139], [0.018, 5.442, 23.725], [7.043, 9.406, 20.073], [1.826, 3.293, 20.434], [1.773, 2.78, 22.62], [3.52, 5.442, 23.727], [3.382, 8.487, 18.421], [8.77, 1.342, 24.149], [7.024, 4.187, 22.14], [1.672, 1.811, 18.626], [5.641, 0.132, 17.03], [1.443, 6.845, 16.715], [3.989, 1.187, 12.694], [2.589, 4.426, 16.221], [1.738, 9.647, 16.043], [9.878, 6.657, 13.889], [4.777, 6.03, 8.216], [3.877, 7.481, 13.176], [7.19, 9.132, 14.452], [8.02, 4.98, 15.159], [3.504, 5.325, 13.287], [8.769, 2.991, 20.532], [0.271, 7.962, 15.672], [1.53, 3.686, 13.762], [6.097, 7.34, 12.621], [8.763, 1.422, 16.938], [4.505, 8.701, 14.537], [0.91, 1.258, 14.293]]}, "run_times": ["melt and quench of 2 cells with the learned potential PET-MAD, 64 runs (161 atoms): 2,244 to 7,553 s each on 4 vCPUs (AMD EPYC, Intel Xeon).", "r²SCAN relaxation, 122 runs (161 atoms): 326 to 2,683 s each on 16 vCPUs (AMD EPYC, Intel Xeon).", "HSE06 single point, 2 runs (161 atoms): 611 to 837 s each on 16 vCPUs (AMD EPYC)."]}